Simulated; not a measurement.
{"material": "TiB₂ on 3C-SiC(110)", "family": "contacts to silicon carbide", "design": {"semiconductor": "3C-SiC", "face": "(110)", "contact": "TiB2"}, "name": "TiB₂ on 3C-SiC(110)", "semiconductor": "3C-SiC", "semiconductor_face": "(110)", "contact": "TiB2", "contact_structure": "AlB₂ type", "contact_space_group": "P6/mmm", "spin": "none, so any magnetic order is left out", "terminating_element": null, "segregated_element": null, "method": "Periodic cells of alternating semiconductor and contact, each with two interfaces and its own orientation of the contact, which takes the strain. The learned potential PET-MAD chose each cell's endings and arrangement. Our DFT code then relaxed all but the semiconductor's middle in r²SCAN (PAW, 480 eV). A barrier joins r²SCAN's Fermi level to the bulk's HSE06 band edges through the electrostatic potential in that middle, with spin–orbit coupling in the valence edge. It and the interface energy are means of the cell's two interfaces. The interface energy is against the bulk semiconductor and the strained contact, whose strain energy is the learned potential's, at the chemical potentials given, which are in the middle of any range that is left free, and against the pure element for any added atoms. That with no reservoir has each cell at the potentials that favour it least, of those that the two crystals allow. A relaxation has settled once its forces are under 0.12 eV/Å and the next step promises under 0.03 eV, or once they are under 0.35 eV/Å and two steps have gained under 0.03 eV.", "check_against_measurements": {"summary": "This method failed its comparison with measurements on such contacts. Against 8 published barriers of cleanly laid or reacted contacts on bare 6H-SiC, it was 0.39 eV off (root mean square), and 0.18 eV too high on average. Seven more, on oxygen-covered 3C-SiC, were 0.71 eV too low. Over all 15, the difference between two contacts was 0.51 eV off, which is worse than the 0.41 eV of predicting none, and had the right sign in only 12 of 23 pairs that differ by 0.2 eV or more. Most compounds, and interface energies, are unchecked. The calculated gaps are 0.11 to 0.14 eV under the measured ones in Hara's thesis (Kyoto University). So these values are this method's, and aren't known to be a real contact's.", "properties": {}}, "notes": ["every interface is clean and at 0 K; the search lets the outer 3 to 4 Å of each crystal mix, which for a reactive metal can take up most or all of the contact, as that may be only 11 Å thick", "the search is short and can miss the lowest arrangement, and the barriers have no image lowering or band bending", "the k-mesh is shifted to leave out the zone's centre, so states at a band's very edge aren't sampled; a negative barrier means that the Fermi level lies in the band, and its size is rough", "VASP supplied the band edges' small steps from the k-mesh to the true extrema, and the spin–orbit shift"], "electron_barrier_eV": 0.81, "hole_barrier_eV": 1.41, "hse06_band_gap_eV": 2.22, "interface_energy_J_per_m2": 3.08, "interface_energy_with_no_reservoir_J_per_m2": 4.14, "values_are": "means over the cells", "cells_without_a_result": 0, "barrier_standard_error_eV": 0.19, "barrier_standard_error_is": "from the 0.27 eV by which such a contact's cells usually scatter", "chemical_potentials_against_the_elements_eV": {"Si": -0.36, "C": -0.36, "Ti": -1.68, "B": -0.84}, "cells": [{"contact_face": "(10-11)", "contact_strains_percent": [4.8, 1.8], "area_angstrom2": 53.6, "formula": "C60B52Si60Ti28", "electron_barrier_eV": 0.89, "hole_barrier_eV": 1.34, "interface_energy_J_per_m2": 3.26, "k_mesh": [4, 4, 1], "largest_force_eV_per_angstrom": 0.089, "relaxation_settled": true, "thickest_mixed_layer_angstrom": 0.0, "contact_atoms": 80, "contact_atoms_over_3.6_angstrom_from_the_semiconductors": 56, "structure_from_the_learned_potential": {"lattice_angstrom": [[6.157, 0.0, 0.0], [0.0, 8.707, 0.0], [-0.002, -2.696, 37.469]], "species": ["B", "B", "B", "B", "Ti", "Ti", "Ti", "Ti", "B", "B", "B", "B", "B", "B", "B", "B", "Ti", "Ti", "Ti", "Ti", "B", "B", "C", "C", "Si", "Si", "Si", "Si", "C", "C", "Si", "Si", "C", "C", "C", "C", "Si", "Si", "C", "C", "Si", "Si", "Si", "Si", "C", "C", "Si", "C", "Si", "C", "Si", "C", "Si", "C", "Si", "C", "Si", "C", "Si", "C", "Si", "C", "Si", "C", "Si", "C", "Si", "C", "Si", "C", "Si", "C", "Si", "C", "Si", "C", "Si", "C", "Si", "C", "Si", "C", "Si", "C", "Si", "C", "Si", "C", "Si", "C", "Si", "C", "Si", "C", "Si", "C", "Si", "C", "Si", "C", "Si", "C", "Si", "C", "Si", "C", "Si", "C", "Si", "C", "Si", "Si", "C", "C", "Si", "Si", "C", "C", "C", "C", "Si", "Si", "C", "C", "Si", "Si", "C", "C", "Si", "Si", "C", "C", "Si", "Si", "C", "Si", "Si", "C", "C", "C", "Si", "Si", "B", "B", "Ti", "Ti", "Ti", "Ti", "B", "B", "B", "B", "B", "B", "B", "B", "Ti", "Ti", "Ti", "Ti", "B", "B", "B", "B", "B", "B", "B", "B", "Ti", "Ti", "Ti", "Ti", "B", "B", "B", "B", "B", "B", "B", "B", "Ti", "Ti", "Ti", "Ti", "B", "B", "B", "B", "B", "B", "B", "B", "Ti", "Ti", "Ti", "Ti", "B", "B", "B", "B"], "cartesian_positions_angstrom": [[3.08, 1.727, -14.253], [0.002, 1.727, -14.253], [4.62, 6.093, -14.24], [1.542, 6.093, -14.24], [3.08, 4.193, -13.978], [0.001, 4.193, -13.978], [4.62, 8.543, -13.859], [1.542, 8.543, -13.859], [1.54, 2.272, -13.59], [4.619, 2.272, -13.59], [3.081, 6.682, -13.513], [0.002, 6.682, -13.513], [4.619, 3.476, -12.318], [1.54, 3.476, -12.318], [3.077, 7.798, -12.142], [-0.001, 7.798, -12.142], [4.621, 5.882, -11.868], [1.543, 5.882, -11.868], [3.08, 1.713, -11.853], [0.002, 1.713, -11.853], [3.08, 4.001, -11.767], [0.002, 4.001, -11.767], [1.541, 1.012, -10.17], [4.619, 1.012, -10.17], [3.079, 8.527, -10.127], [0.0, 8.527, -10.127], [0.0, 4.499, -9.871], [3.079, 4.499, -9.871], [4.618, 5.518, -9.831], [1.54, 5.518, -9.831], [1.539, 2.12, -8.595], [4.618, 2.12, -8.595], [-0.0, 3.215, -8.499], [3.078, 3.214, -8.499], [-0.0, 7.64, -8.45], [3.078, 7.64, -8.451], [1.539, 6.572, -8.388], [4.618, 6.573, -8.388], [1.54, 1.109, -6.964], [4.617, 1.109, -6.963], [3.078, 4.325, -6.929], [-0.0, 4.326, -6.93], [0.0, 0.037, -6.938], [3.079, 0.036, -6.938], [1.54, 5.428, -6.892], [4.617, 5.428, -6.892], [4.618, 6.533, -5.379], [3.078, 3.256, -5.385], [4.618, 2.174, -5.403], [3.078, 7.628, -5.398], [1.539, 6.533, -5.379], [6.157, 3.256, -5.385], [1.539, 2.174, -5.403], [6.157, 7.629, -5.398], [0.0, 0.0, -3.848], [4.618, 5.442, -3.848], [0.0, 4.354, -3.848], [4.618, 1.088, -3.848], [3.079, 0.0, -3.848], [1.539, 5.442, -3.848], [3.079, 4.354, -3.848], [1.539, 1.088, -3.848], [1.539, 2.177, -2.309], [0.0, 7.619, -2.309], [1.539, 6.531, -2.309], [0.0, 3.265, -2.309], [4.618, 2.177, -2.309], [3.079, 7.619, -2.309], [4.618, 6.531, -2.309], [3.079, 3.265, -2.309], [3.079, 4.354, -0.77], [1.539, 1.088, -0.77], [3.079, 0.0, -0.77], [1.539, 5.442, -0.77], [6.157, 4.354, -0.77], [4.618, 1.088, -0.77], [6.157, 0.0, -0.77], [4.618, 5.442, -0.77], [4.618, 6.531, 0.77], [3.079, 3.265, 0.77], [4.618, 2.177, 0.77], [3.079, 7.619, 0.77], [1.539, 6.531, 0.77], [0.0, 3.265, 0.77], [1.539, 2.177, 0.77], [0.0, 7.619, 0.77], [0.0, 0.0, 2.309], [4.618, 5.442, 2.309], [0.0, 4.354, 2.309], [4.618, 1.088, 2.309], [3.079, 0.0, 2.309], [1.539, 5.442, 2.309], [3.079, 4.354, 2.309], [1.539, 1.088, 2.309], [1.539, 2.177, 3.848], [0.0, 7.619, 3.848], [1.539, 6.531, 3.848], [0.0, 3.265, 3.848], [4.618, 2.177, 3.848], [3.079, 7.619, 3.848], [4.618, 6.531, 3.848], [3.079, 3.265, 3.848], [3.079, 4.357, 5.387], [1.539, 1.085, 5.384], [3.079, -0.005, 5.397], [1.539, 5.445, 5.392], [0.0, 4.357, 5.387], [4.618, 1.085, 5.383], [0.0, -0.005, 5.397], [4.618, 5.445, 5.392], [4.618, 2.171, 6.923], [1.54, 2.172, 6.923], [3.079, 3.267, 6.919], [-0.0, 3.266, 6.919], [1.539, 6.532, 6.944], [4.618, 6.532, 6.943], [-0.0, 7.615, 6.943], [3.078, 7.614, 6.943], [4.618, 1.071, 8.447], [1.539, 1.071, 8.447], [3.078, 4.37, 8.451], [0.0, 4.37, 8.451], [1.54, 5.457, 8.49], [4.618, 5.457, 8.49], [0.0, -0.014, 8.499], [3.078, -0.014, 8.499], [3.078, 3.231, 9.942], [-0.0, 3.232, 9.942], [1.539, 2.151, 9.984], [4.618, 2.15, 9.984], [-0.0, 7.611, 10.076], [3.079, 7.612, 10.076], [1.54, 6.536, 10.089], [4.618, 6.536, 10.089], [1.54, 1.086, 11.463], [3.078, 4.295, 11.46], [-0.0, 4.295, 11.46], [4.619, 1.086, 11.463], [1.54, 5.448, 11.596], [4.618, 5.447, 11.596], [0.001, 0.048, 11.631], [3.079, 0.048, 11.631], [0.001, 3.448, 13.281], [3.08, 3.448, 13.281], [0.001, 5.841, 13.425], [3.079, 5.841, 13.425], [1.541, 1.632, 13.435], [4.619, 1.632, 13.435], [3.079, 8.346, 13.727], [0.0, 8.346, 13.727], [1.54, 3.96, 13.917], [4.619, 3.96, 13.917], [3.079, 0.799, 15.074], [0.0, 0.799, 15.074], [4.618, 5.205, 15.134], [1.54, 5.205, 15.134], [1.54, 7.646, 15.413], [4.618, 7.646, 15.413], [0.0, 3.292, 15.533], [3.079, 3.292, 15.533], [1.539, 1.371, 15.806], [4.618, 1.371, 15.806], [3.079, 5.744, 15.82], [0.0, 5.744, 15.82], [1.54, 2.535, 17.166], [4.619, 2.535, 17.166], [3.079, 6.914, 17.138], [0.0, 6.914, 17.138], [4.619, 5.026, 17.512], [1.54, 5.026, 17.512], [0.001, 0.65, 17.472], [3.079, 0.65, 17.472], [3.079, 3.119, 17.85], [0.0, 3.119, 17.85], [4.618, 7.48, 17.815], [1.54, 7.48, 17.815], [3.079, 4.282, 19.189], [0.0, 4.282, 19.189], [4.618, 8.632, 19.165], [1.54, 8.632, 19.165], [0.001, 6.745, 19.516], [3.079, 6.745, 19.516], [1.54, 2.392, 19.514], [4.618, 2.392, 19.514], [4.618, 4.858, 19.865], [1.54, 4.858, 19.865], [0.0, 0.501, 19.839], [3.079, 0.501, 19.839], [4.618, 6.006, 21.217], [1.539, 6.006, 21.217], [0.0, 1.665, 21.177], [3.079, 1.665, 21.177], [1.54, 8.465, 21.518], [4.618, 8.465, 21.518], [3.079, 4.131, 21.558], [0.001, 4.131, 21.558], [-0.0, 6.573, 21.893], [3.078, 6.573, 21.893], [1.539, 2.25, 21.861], [4.618, 2.25, 21.861]]}, "structure_relaxed_in_r2scan": {"lattice_angstrom": [[6.157, 0.0, 0.0], [0.0, 8.707, 0.0], [-0.001, -2.752, 37.452]], "species": ["B", "B", "B", "B", "Ti", "Ti", "Ti", "Ti", "B", "B", "B", "B", "B", "B", "B", "B", "Ti", "Ti", "Ti", "Ti", "B", "B", "C", "C", "Si", "Si", "Si", "Si", "C", "C", "Si", "Si", "C", "C", "C", "C", "Si", "Si", "C", "C", "Si", "Si", "Si", "Si", "C", "C", "Si", "C", "Si", "C", "Si", "C", "Si", "C", "Si", "C", "Si", "C", "Si", "C", "Si", "C", "Si", "C", "Si", "C", "Si", "C", "Si", "C", "Si", "C", "Si", "C", "Si", "C", "Si", "C", "Si", "C", "Si", "C", "Si", "C", "Si", "C", "Si", "C", "Si", "C", "Si", "C", "Si", "C", "Si", "C", "Si", "C", "Si", "C", "Si", "C", "Si", "C", "Si", "C", "Si", "C", "Si", "C", "Si", "Si", "C", "C", "Si", "Si", "C", "C", "C", "C", "Si", "Si", "C", "C", "Si", "Si", "C", "C", "Si", "Si", "C", "C", "Si", "Si", "C", "Si", "Si", "C", "C", "C", "Si", "Si", "B", "B", "Ti", "Ti", "Ti", "Ti", "B", "B", "B", "B", "B", "B", "B", "B", "Ti", "Ti", "Ti", "Ti", "B", "B", "B", "B", "B", "B", "B", "B", "Ti", "Ti", "Ti", "Ti", "B", "B", "B", "B", "B", "B", "B", "B", "Ti", "Ti", "Ti", "Ti", "B", "B", "B", "B", "B", "B", "B", "B", "Ti", "Ti", "Ti", "Ti", "B", "B", "B", "B"], "cartesian_positions_angstrom": [[3.079, 1.726, -14.255], [0.001, 1.726, -14.255], [4.619, 6.09, -14.229], [1.54, 6.09, -14.229], [3.08, 4.189, -13.963], [0.001, 4.189, -13.963], [4.619, 8.527, -13.844], [1.54, 8.527, -13.844], [1.54, 2.257, -13.59], [4.619, 2.257, -13.59], [3.08, 6.668, -13.489], [0.001, 6.668, -13.489], [4.619, 3.453, -12.328], [1.54, 3.453, -12.328], [3.079, 7.776, -12.12], [0.001, 7.776, -12.12], [4.619, 5.827, -11.861], [1.54, 5.827, -11.861], [3.079, 1.687, -11.862], [0.001, 1.687, -11.862], [3.079, 3.968, -11.769], [0.001, 3.968, -11.769], [1.539, 1.015, -10.158], [4.618, 1.015, -10.158], [3.078, 8.548, -10.107], [-0.0, 8.548, -10.107], [0.001, 4.507, -9.867], [3.079, 4.507, -9.867], [4.618, 5.512, -9.826], [1.54, 5.513, -9.826], [1.54, 2.126, -8.575], [4.618, 2.125, -8.575], [0.0, 3.22, -8.506], [3.08, 3.22, -8.506], [0.001, 7.641, -8.452], [3.079, 7.641, -8.452], [1.54, 6.58, -8.388], [4.618, 6.58, -8.388], [1.539, 1.107, -6.958], [4.618, 1.107, -6.958], [3.078, 4.334, -6.928], [0.0, 4.334, -6.928], [0.0, 0.033, -6.932], [3.079, 0.034, -6.933], [1.539, 5.434, -6.9], [4.618, 5.434, -6.9], [4.618, 6.532, -5.377], [3.079, 3.26, -5.389], [4.618, 2.176, -5.4], [3.079, 7.628, -5.398], [1.539, 6.532, -5.376], [6.157, 3.259, -5.389], [1.54, 2.176, -5.4], [6.157, 7.627, -5.398], [0.0, 0.0, -3.848], [4.618, 5.442, -3.848], [0.0, 4.354, -3.848], [4.618, 1.088, -3.848], [3.079, 0.0, -3.848], [1.539, 5.442, -3.848], [3.079, 4.354, -3.848], [1.539, 1.088, -3.848], [1.539, 2.177, -2.309], [0.0, 7.619, -2.309], [1.539, 6.531, -2.309], [0.0, 3.265, -2.309], [4.618, 2.177, -2.309], [3.079, 7.619, -2.309], [4.618, 6.531, -2.309], [3.079, 3.265, -2.309], [3.079, 4.354, -0.77], [1.539, 1.088, -0.77], [3.079, 0.0, -0.77], [1.539, 5.442, -0.77], [6.157, 4.354, -0.77], [4.618, 1.088, -0.77], [6.157, 0.0, -0.77], [4.618, 5.442, -0.77], [4.618, 6.531, 0.77], [3.079, 3.265, 0.77], [4.618, 2.177, 0.77], [3.079, 7.619, 0.77], [1.539, 6.531, 0.77], [0.0, 3.265, 0.77], [1.539, 2.177, 0.77], [0.0, 7.619, 0.77], [0.0, 0.0, 2.309], [4.618, 5.442, 2.309], [0.0, 4.354, 2.309], [4.618, 1.088, 2.309], [3.079, 0.0, 2.309], [1.539, 5.442, 2.309], [3.079, 4.354, 2.309], [1.539, 1.088, 2.309], [1.539, 2.177, 3.848], [0.0, 7.619, 3.848], [1.539, 6.531, 3.848], [0.0, 3.265, 3.848], [4.618, 2.177, 3.848], [3.079, 7.619, 3.848], [4.618, 6.531, 3.848], [3.079, 3.265, 3.848], [3.078, 4.358, 5.385], [1.539, 1.088, 5.386], [3.079, -0.0, 5.394], [1.54, 5.449, 5.394], [0.0, 4.358, 5.384], [4.618, 1.088, 5.386], [0.0, -0.0, 5.394], [4.618, 5.449, 5.394], [4.618, 2.177, 6.92], [1.539, 2.178, 6.919], [3.079, 3.272, 6.924], [-0.0, 3.272, 6.923], [1.539, 6.538, 6.94], [4.618, 6.538, 6.94], [0.0, 7.623, 6.946], [3.079, 7.623, 6.946], [4.618, 1.084, 8.453], [1.54, 1.085, 8.452], [3.079, 4.38, 8.446], [0.0, 4.38, 8.446], [1.539, 5.466, 8.489], [4.618, 5.466, 8.488], [0.0, -0.001, 8.495], [3.078, -0.001, 8.495], [3.079, 3.253, 9.949], [0.0, 3.253, 9.949], [1.54, 2.176, 9.973], [4.618, 2.176, 9.973], [-0.0, 7.619, 10.079], [3.079, 7.619, 10.079], [1.54, 6.543, 10.074], [4.618, 6.542, 10.074], [1.54, 1.112, 11.457], [3.079, 4.312, 11.454], [0.0, 4.312, 11.454], [4.618, 1.112, 11.457], [1.54, 5.454, 11.595], [4.618, 5.454, 11.595], [0.0, 0.081, 11.609], [3.079, 0.081, 11.609], [0.0, 3.45, 13.29], [3.079, 3.45, 13.29], [0.0, 5.862, 13.435], [3.079, 5.862, 13.435], [1.54, 1.649, 13.427], [4.618, 1.648, 13.427], [3.079, 8.357, 13.713], [0.0, 8.357, 13.713], [1.54, 3.963, 13.937], [4.618, 3.963, 13.937], [3.079, 0.807, 15.064], [0.0, 0.807, 15.064], [4.618, 5.209, 15.148], [1.54, 5.209, 15.148], [1.54, 7.66, 15.42], [4.618, 7.66, 15.42], [0.0, 3.294, 15.531], [3.079, 3.294, 15.531], [1.54, 1.388, 15.799], [4.618, 1.388, 15.799], [3.079, 5.751, 15.817], [0.0, 5.751, 15.817], [1.54, 2.525, 17.17], [4.618, 2.525, 17.17], [3.079, 6.916, 17.13], [0.0, 6.916, 17.13], [4.618, 5.019, 17.52], [1.54, 5.019, 17.52], [0.0, 0.636, 17.47], [3.079, 0.636, 17.47], [3.079, 3.102, 17.846], [0.0, 3.102, 17.846], [4.618, 7.469, 17.811], [1.54, 7.469, 17.811], [3.079, 4.261, 19.188], [0.0, 4.261, 19.188], [4.618, 8.619, 19.155], [1.54, 8.619, 19.155], [0.0, 6.717, 19.512], [3.079, 6.717, 19.512], [1.54, 2.366, 19.511], [4.618, 2.366, 19.511], [4.618, 4.818, 19.868], [1.54, 4.818, 19.868], [0.0, 0.469, 19.836], [3.079, 0.469, 19.836], [4.618, 5.966, 21.216], [1.54, 5.966, 21.216], [0.0, 1.63, 21.175], [3.079, 1.63, 21.175], [1.54, 8.413, 21.503], [4.618, 8.413, 21.503], [3.079, 4.086, 21.553], [0.0, 4.086, 21.553], [0.0, 6.516, 21.895], [3.079, 6.516, 21.895], [1.54, 2.204, 21.85], [4.618, 2.204, 21.85]]}}, {"contact_face": "(10-10)", "contact_strains_percent": [-4.0, -4.5], "area_angstrom2": 53.6, "formula": "C62B60Si60Ti36", "electron_barrier_eV": 0.73, "hole_barrier_eV": 1.49, "interface_energy_J_per_m2": 2.91, "k_mesh": [4, 4, 1], "largest_force_eV_per_angstrom": 0.08, "relaxation_settled": true, "thickest_mixed_layer_angstrom": 0.0, "contact_atoms": 96, "contact_atoms_over_3.6_angstrom_from_the_semiconductors": 64, "structure_from_the_learned_potential": {"lattice_angstrom": [[6.157, 0.0, 0.0], [0.0, 8.707, 0.0], [0.002, -4.356, 38.899]], "species": ["Ti", "Ti", "Ti", "Ti", "Ti", "Ti", "B", "B", "B", "B", "B", "B", "B", "B", "B", "B", "B", "B", "Ti", "Ti", "Ti", "Ti", "Ti", "Ti", "C", "C", "C", "C", "C", "Si", "Si", "Si", "Si", "Si", "Si", "C", "C", "Si", "Si", "C", "C", "C", "C", "C", "C", "Si", "Si", "Si", "Si", "Si", "C", "Si", "C", "Si", "C", "Si", "C", "Si", "C", "Si", "C", "Si", "C", "Si", "C", "Si", "C", "Si", "C", "Si", "C", "Si", "C", "Si", "C", "Si", "C", "Si", "C", "Si", "C", "Si", "C", "Si", "C", "Si", "C", "Si", "C", "Si", "C", "Si", "C", "Si", "C", "Si", "C", "Si", "C", "Si", "C", "Si", "C", "Si", "C", "Si", "C", "Si", "C", "Si", "C", "Si", "C", "C", "C", "Si", "Si", "C", "Si", "Si", "C", "Si", "Si", "C", "C", "Si", "Si", "C", "C", "C", "C", "Si", "Si", "C", "C", "Si", "Si", "Si", "Si", "Si", "Si", "C", "C", "C", "C", "C", "Ti", "Ti", "Ti", "Ti", "Ti", "Ti", "B", "B", "B", "B", "B", "B", "B", "B", "B", "B", "B", "B", "Ti", "Ti", "Ti", "Ti", "Ti", "Ti", "B", "B", "B", "B", "B", "B", "B", "B", "B", "B", "B", "B", "Ti", "Ti", "Ti", "Ti", "Ti", "Ti", "B", "B", "B", "B", "B", "B", "B", "B", "B", "B", "B", "B", "Ti", "Ti", "Ti", "Ti", "Ti", "Ti", "B", "B", "B", "B", "B", "B", "B", "B", "B", "B", "B", "B"], "cartesian_positions_angstrom": [[1.547, 3.465, -14.717], [4.609, 3.465, -14.717], [4.615, 6.378, -14.704], [1.542, 6.378, -14.704], [4.614, 0.554, -14.699], [1.542, 0.555, -14.699], [-0.0, 4.939, -13.852], [0.0, 1.998, -13.835], [3.078, 4.918, -13.819], [3.078, 2.008, -13.796], [3.077, 7.818, -13.772], [-0.001, 7.819, -13.771], [0.001, 3.472, -13.006], [3.079, 3.458, -12.969], [3.079, 0.563, -12.943], [0.001, 0.572, -12.942], [-0.0, 6.362, -12.94], [3.078, 6.365, -12.939], [1.539, 4.913, -12.071], [4.618, 4.914, -12.071], [4.648, 2.014, -12.016], [1.512, 2.014, -12.015], [1.536, 7.805, -11.919], [4.618, 7.804, -11.919], [-0.001, 3.461, -11.451], [1.544, 0.992, -10.085], [4.615, 0.993, -10.085], [4.629, 5.562, -10.029], [1.526, 5.563, -10.03], [0.002, 8.674, -9.93], [3.08, 8.67, -9.928], [3.077, 4.52, -9.927], [-0.001, 4.462, -9.91], [1.537, 2.138, -8.562], [4.62, 2.138, -8.561], [3.078, 3.246, -8.528], [-0.0, 3.244, -8.489], [4.615, 6.555, -8.462], [1.542, 6.554, -8.461], [0.0, 7.61, -8.396], [3.078, 7.611, -8.393], [1.54, 1.106, -6.953], [4.617, 1.106, -6.952], [1.538, 5.425, -6.937], [4.619, 5.425, -6.938], [3.079, 4.339, -6.94], [-0.0, 4.334, -6.928], [-0.0, 0.017, -6.909], [3.079, 0.017, -6.907], [4.617, 6.526, -5.392], [3.078, 3.264, -5.394], [4.617, 2.179, -5.397], [3.078, 7.62, -5.38], [1.54, 6.527, -5.392], [6.157, 3.262, -5.384], [1.539, 2.178, -5.397], [6.157, 7.62, -5.381], [0.0, 0.0, -3.848], [4.618, 5.442, -3.848], [0.0, 4.354, -3.848], [4.618, 1.088, -3.848], [3.079, 0.0, -3.848], [1.539, 5.442, -3.848], [3.079, 4.354, -3.848], [1.539, 1.088, -3.848], [1.539, 2.177, -2.309], [0.0, 7.619, -2.309], [1.539, 6.531, -2.309], [0.0, 3.265, -2.309], [4.618, 2.177, -2.309], [3.079, 7.619, -2.309], [4.618, 6.531, -2.309], [3.079, 3.265, -2.309], [3.079, 4.354, -0.77], [1.539, 1.088, -0.77], [3.079, 0.0, -0.77], [1.539, 5.442, -0.77], [6.157, 4.354, -0.77], [4.618, 1.088, -0.77], [6.157, 0.0, -0.77], [4.618, 5.442, -0.77], [4.618, 6.531, 0.77], [3.079, 3.265, 0.77], [4.618, 2.177, 0.77], [3.079, 7.619, 0.77], [1.539, 6.531, 0.77], [0.0, 3.265, 0.77], [1.539, 2.177, 0.77], [0.0, 7.619, 0.77], [0.0, 0.0, 2.309], [4.618, 5.442, 2.309], [0.0, 4.354, 2.309], [4.618, 1.088, 2.309], [3.079, 0.0, 2.309], [1.539, 5.442, 2.309], [3.079, 4.354, 2.309], [1.539, 1.088, 2.309], [1.539, 2.177, 3.848], [0.0, 7.619, 3.848], [1.539, 6.531, 3.848], [0.0, 3.265, 3.848], [4.618, 2.177, 3.848], [3.079, 7.619, 3.848], [4.618, 6.531, 3.848], [3.079, 3.265, 3.848], [3.079, 4.354, 5.388], [1.539, 1.09, 5.394], [3.079, 0.0, 5.386], [1.539, 5.441, 5.39], [0.0, 4.354, 5.391], [4.618, 1.09, 5.394], [0.0, 0.0, 5.386], [4.618, 5.441, 5.39], [3.079, 7.618, 6.92], [0.0, 7.619, 6.919], [1.539, 6.526, 6.934], [4.619, 6.526, 6.934], [3.079, 3.262, 6.927], [1.539, 2.179, 6.94], [4.618, 2.179, 6.94], [0.0, 3.263, 6.936], [0.0, 0.016, 8.447], [3.079, 0.014, 8.449], [1.54, 5.424, 8.479], [4.617, 5.424, 8.479], [3.079, 4.334, 8.47], [0.0, 4.338, 8.482], [1.539, 1.105, 8.493], [4.618, 1.105, 8.493], [0.0, 7.61, 9.934], [3.079, 7.609, 9.937], [1.536, 6.553, 10.004], [4.621, 6.553, 10.003], [3.079, 3.242, 10.03], [0.0, 3.243, 10.068], [4.616, 2.135, 10.102], [1.542, 2.135, 10.102], [3.08, 4.46, 11.45], [0.001, 4.514, 11.467], [0.004, 8.666, 11.469], [3.082, 8.669, 11.469], [4.609, 5.559, 11.569], [1.551, 5.558, 11.57], [4.625, 0.987, 11.626], [1.538, 0.987, 11.625], [3.081, 3.46, 12.988], [1.544, 7.806, 13.457], [4.618, 7.807, 13.457], [4.593, 2.012, 13.552], [1.572, 2.012, 13.552], [1.542, 4.914, 13.611], [4.621, 4.913, 13.611], [0.001, 6.366, 14.477], [3.08, 6.362, 14.477], [0.002, 0.562, 14.481], [3.081, 0.57, 14.481], [0.003, 3.457, 14.508], [3.081, 3.472, 14.543], [3.08, 7.818, 15.312], [0.002, 7.817, 15.312], [0.002, 2.007, 15.335], [0.003, 4.917, 15.359], [3.081, 1.997, 15.374], [3.081, 4.938, 15.39], [4.623, 0.554, 16.237], [1.538, 0.554, 16.238], [4.622, 6.377, 16.241], [1.539, 6.377, 16.241], [1.532, 3.464, 16.254], [4.628, 3.464, 16.254], [3.08, 2.012, 17.139], [0.002, 2.01, 17.14], [3.08, 4.92, 17.145], [0.002, 4.919, 17.144], [3.081, 7.818, 17.126], [0.002, 7.818, 17.128], [3.08, 3.464, 18.023], [0.002, 3.463, 18.022], [3.081, 6.37, 18.016], [0.002, 6.369, 18.016], [3.08, 0.56, 18.013], [0.002, 0.56, 18.014], [1.541, 4.916, 18.898], [4.621, 4.916, 18.898], [1.541, 7.82, 18.892], [4.62, 7.82, 18.892], [1.541, 2.013, 18.895], [4.621, 2.013, 18.895], [3.08, 3.464, 19.779], [0.002, 3.464, 19.78], [3.08, 6.367, 19.777], [0.002, 6.367, 19.778], [3.08, 0.561, 19.775], [0.002, 0.561, 19.777], [3.08, 4.914, 20.661], [0.002, 4.915, 20.664], [3.08, 7.817, 20.658], [0.002, 7.817, 20.659], [3.08, 2.013, 20.66], [0.002, 2.013, 20.662], [1.542, 6.366, 21.54], [4.619, 6.366, 21.54], [1.542, 0.562, 21.537], [4.619, 0.562, 21.537], [1.541, 3.465, 21.543], [4.62, 3.465, 21.543], [3.08, 4.912, 22.424], [0.002, 4.913, 22.426], [3.08, 7.816, 22.417], [0.001, 7.817, 22.415], [3.08, 2.015, 22.423], [0.002, 2.016, 22.422], [3.08, 6.362, 23.298], [0.001, 6.364, 23.298], [3.08, 0.564, 23.294], [0.002, 0.565, 23.293], [3.08, 3.463, 23.31], [0.002, 3.463, 23.312]]}, "structure_relaxed_in_r2scan": {"lattice_angstrom": [[6.157, 0.0, 0.0], [0.0, 8.707, 0.0], [0.002, -4.358, 38.911]], "species": ["Ti", "Ti", "Ti", "Ti", "Ti", "Ti", "B", "B", "B", "B", "B", "B", "B", "B", "B", "B", "B", "B", "Ti", "Ti", "Ti", "Ti", "Ti", "Ti", "C", "C", "C", "C", "C", "Si", "Si", "Si", "Si", "Si", "Si", "C", "C", "Si", "Si", "C", "C", "C", "C", "C", "C", "Si", "Si", "Si", "Si", "Si", "C", "Si", "C", "Si", "C", "Si", "C", "Si", "C", "Si", "C", "Si", "C", "Si", "C", "Si", "C", "Si", "C", "Si", "C", "Si", "C", "Si", "C", "Si", "C", "Si", "C", "Si", "C", "Si", "C", "Si", "C", "Si", "C", "Si", "C", "Si", "C", "Si", "C", "Si", "C", "Si", "C", "Si", "C", "Si", "C", "Si", "C", "Si", "C", "Si", "C", "Si", "C", "Si", "C", "Si", "C", "C", "C", "Si", "Si", "C", "Si", "Si", "C", "Si", "Si", "C", "C", "Si", "Si", "C", "C", "C", "C", "Si", "Si", "C", "C", "Si", "Si", "Si", "Si", "Si", "Si", "C", "C", "C", "C", "C", "Ti", "Ti", "Ti", "Ti", "Ti", "Ti", "B", "B", "B", "B", "B", "B", "B", "B", "B", "B", "B", "B", "Ti", "Ti", "Ti", "Ti", "Ti", "Ti", "B", "B", "B", "B", "B", "B", "B", "B", "B", "B", "B", "B", "Ti", "Ti", "Ti", "Ti", "Ti", "Ti", "B", "B", "B", "B", "B", "B", "B", "B", "B", "B", "B", "B", "Ti", "Ti", "Ti", "Ti", "Ti", "Ti", "B", "B", "B", "B", "B", "B", "B", "B", "B", "B", "B", "B"], "cartesian_positions_angstrom": [[1.552, 3.471, -14.71], [4.605, 3.471, -14.71], [4.616, 6.381, -14.709], [1.541, 6.381, -14.709], [4.614, 0.562, -14.697], [1.543, 0.562, -14.697], [-0.0, 4.941, -13.857], [0.0, 2.01, -13.84], [3.078, 4.921, -13.811], [3.079, 2.007, -13.802], [3.079, 7.823, -13.806], [0.0, 7.827, -13.792], [0.0, 3.484, -13.016], [3.079, 3.453, -12.952], [3.078, 0.558, -12.951], [-0.0, 0.576, -12.937], [-0.0, 6.372, -12.953], [3.078, 6.376, -12.952], [1.527, 4.924, -12.068], [4.63, 4.924, -12.068], [4.659, 2.018, -12.025], [1.498, 2.019, -12.025], [1.55, 7.821, -11.927], [4.606, 7.821, -11.927], [0.0, 3.455, -11.465], [1.549, 0.996, -10.091], [4.608, 0.997, -10.091], [4.633, 5.555, -10.007], [1.523, 5.555, -10.007], [-0.0, 8.687, -9.957], [3.078, 8.67, -9.941], [3.078, 4.541, -9.892], [-0.0, 4.468, -9.911], [1.537, 2.139, -8.554], [4.62, 2.14, -8.554], [3.078, 3.242, -8.532], [0.0, 3.245, -8.498], [4.618, 6.56, -8.448], [1.539, 6.559, -8.448], [-0.0, 7.623, -8.408], [3.078, 7.615, -8.397], [1.541, 1.106, -6.95], [4.616, 1.106, -6.95], [1.538, 5.426, -6.933], [4.618, 5.426, -6.933], [3.078, 4.337, -6.938], [-0.0, 4.333, -6.928], [-0.0, 0.015, -6.909], [3.079, 0.013, -6.906], [4.617, 6.526, -5.39], [3.078, 3.262, -5.393], [4.618, 2.177, -5.396], [3.078, 7.62, -5.38], [1.54, 6.526, -5.39], [6.157, 3.262, -5.387], [1.539, 2.177, -5.396], [6.157, 7.62, -5.382], [0.0, 0.0, -3.848], [4.618, 5.442, -3.848], [0.0, 4.354, -3.848], [4.618, 1.088, -3.848], [3.079, 0.0, -3.848], [1.539, 5.442, -3.848], [3.079, 4.354, -3.848], [1.539, 1.088, -3.848], [1.539, 2.177, -2.309], [0.0, 7.619, -2.309], [1.539, 6.531, -2.309], [0.0, 3.265, -2.309], [4.618, 2.177, -2.309], [3.079, 7.619, -2.309], [4.618, 6.531, -2.309], [3.079, 3.265, -2.309], [3.079, 4.354, -0.77], [1.539, 1.088, -0.77], [3.079, 0.0, -0.77], [1.539, 5.442, -0.77], [6.157, 4.354, -0.77], [4.618, 1.088, -0.77], [6.157, 0.0, -0.77], [4.618, 5.442, -0.77], [4.618, 6.531, 0.77], [3.079, 3.265, 0.77], [4.618, 2.177, 0.77], [3.079, 7.619, 0.77], [1.539, 6.531, 0.77], [0.0, 3.265, 0.77], [1.539, 2.177, 0.77], [0.0, 7.619, 0.77], [0.0, 0.0, 2.309], [4.618, 5.442, 2.309], [0.0, 4.354, 2.309], [4.618, 1.088, 2.309], [3.079, 0.0, 2.309], [1.539, 5.442, 2.309], [3.079, 4.354, 2.309], [1.539, 1.088, 2.309], [1.539, 2.177, 3.848], [0.0, 7.619, 3.848], [1.539, 6.531, 3.848], [0.0, 3.265, 3.848], [4.618, 2.177, 3.848], [3.079, 7.619, 3.848], [4.618, 6.531, 3.848], [3.079, 3.265, 3.848], [3.079, 4.352, 5.388], [1.539, 1.089, 5.393], [3.079, -0.001, 5.386], [1.539, 5.44, 5.388], [0.0, 4.352, 5.39], [4.618, 1.089, 5.393], [0.0, -0.002, 5.384], [4.618, 5.44, 5.388], [3.079, 7.618, 6.921], [0.0, 7.618, 6.918], [1.54, 6.524, 6.93], [4.619, 6.524, 6.93], [3.079, 3.26, 6.926], [1.54, 2.177, 6.938], [4.618, 2.177, 6.938], [0.001, 3.261, 6.934], [0.001, 0.011, 8.445], [3.079, 0.013, 8.448], [1.542, 5.424, 8.474], [4.618, 5.424, 8.474], [3.08, 4.33, 8.467], [0.001, 4.336, 8.478], [1.538, 1.103, 8.49], [4.62, 1.103, 8.49], [0.002, 7.612, 9.936], [3.08, 7.621, 9.946], [1.542, 6.557, 9.988], [4.619, 6.557, 9.988], [3.08, 3.241, 10.037], [0.001, 3.24, 10.072], [4.618, 2.136, 10.094], [1.542, 2.136, 10.094], [3.08, 4.464, 11.45], [0.001, 4.537, 11.432], [0.001, 8.667, 11.48], [3.08, 8.682, 11.496], [4.603, 5.551, 11.546], [1.556, 5.551, 11.546], [4.629, 0.992, 11.63], [1.531, 0.992, 11.63], [3.08, 3.451, 13.003], [1.53, 7.818, 13.464], [4.631, 7.818, 13.464], [4.578, 2.015, 13.563], [1.582, 2.014, 13.563], [1.554, 4.921, 13.606], [4.606, 4.921, 13.607], [0.002, 6.372, 14.489], [3.08, 6.369, 14.49], [0.002, 0.554, 14.488], [3.08, 0.572, 14.475], [0.002, 3.449, 14.487], [3.08, 3.48, 14.554], [3.08, 7.823, 15.33], [0.002, 7.819, 15.343], [0.002, 2.003, 15.339], [0.002, 4.918, 15.347], [3.08, 2.006, 15.378], [3.08, 4.937, 15.395], [4.624, 0.558, 16.234], [1.537, 0.558, 16.234], [4.621, 6.377, 16.246], [1.539, 6.377, 16.246], [1.528, 3.466, 16.247], [4.633, 3.466, 16.247], [3.08, 2.015, 17.132], [0.002, 2.009, 17.129], [3.08, 4.918, 17.141], [0.002, 4.916, 17.131], [3.08, 7.822, 17.125], [0.002, 7.82, 17.128], [3.08, 3.464, 18.023], [0.002, 3.464, 18.016], [3.08, 6.371, 18.015], [0.002, 6.37, 18.018], [3.08, 0.563, 18.013], [0.002, 0.561, 18.018], [1.54, 4.916, 18.902], [4.62, 4.916, 18.902], [1.541, 7.819, 18.896], [4.62, 7.819, 18.896], [1.54, 2.014, 18.904], [4.62, 2.014, 18.904], [3.08, 3.465, 19.782], [0.002, 3.465, 19.779], [3.08, 6.368, 19.778], [0.002, 6.368, 19.78], [3.08, 0.562, 19.778], [0.002, 0.562, 19.78], [3.08, 4.916, 20.667], [0.002, 4.916, 20.67], [3.08, 7.818, 20.668], [0.002, 7.818, 20.665], [3.08, 2.014, 20.667], [0.002, 2.014, 20.669], [1.542, 6.367, 21.544], [4.619, 6.367, 21.544], [1.542, 0.562, 21.546], [4.619, 0.562, 21.546], [1.541, 3.465, 21.552], [4.62, 3.465, 21.552], [3.08, 4.914, 22.43], [0.002, 4.916, 22.435], [3.08, 7.817, 22.431], [0.002, 7.818, 22.425], [3.08, 2.015, 22.43], [0.002, 2.017, 22.433], [3.08, 6.362, 23.318], [0.002, 6.368, 23.316], [3.08, 0.562, 23.317], [0.002, 0.564, 23.307], [3.08, 3.466, 23.319], [0.002, 3.468, 23.323]]}}], "notes_on_the_results": {"notes": ["the search could add or remove atoms at the chemical potentials given, as if from a reservoir, and the interface energy includes what that gained; had the two crystals been their only source, with pure elements left over, the same cells would give 4.14 J/m², or less if those elements reacted in turn"]}, "run_times": ["structure search with the learned potential PET-MAD, 3 runs (200 to 219 atoms): 630 to 972 s each on 16 vCPUs (AMD EPYC).", "r²SCAN relaxation in our DFT code, 2 runs (200 to 218 atoms): 89 to 94 s each on 16 vCPUs (AMD EPYC).", "r²SCAN single point in our DFT code (200 atoms): 302 s on 16 vCPUs (AMD EPYC).", "r²SCAN single point in our DFT code (218 atoms): 197 s on 16 vCPUs (AMD EPYC)."]}